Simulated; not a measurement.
{"series": "GaN with n Sc on cation sites, in a cell of 48 formula units, as a film at +2% strain", "what_changes": "the number n", "about": "These values are gathered from the members' own records, and the series may have further members that aren't given here. A pair of members is compared in the methods that have both. The methods disagree on it if two put it in opposite orders, each by more than any stated margin, and it's otherwise too close to tell if one is within that margin. Signs are counted likewise. A percentage is null where the mean size is within the margin. Agreement between methods doesn't show that they're right.", "quantities": [{"quantity": "the wurtzite phase's gap, in eV", "methods_and_checks": ["DFT, from structures that the learned potential PET-MAD proposed. Each semilocal functional has its own relaxations, and any other method is a single point on those of r²SCAN+rVV10. A film is a bulk cell, strained from its own composition's stress-free wurtzite phase. The gap counts a defect's level. The nearest checks against measurements follow. The HSE06 gap, against AlScN, AlBN, AlYN and ZnMgO films: 12% off on 13 values (mark 10%); the changes are 39% off; 7 of 8 go the right way. This missed our marks."], "members": [{"member": "n = 0 (Ga48N48)", "r²SCAN+rVV10": 2.12, "r²SCAN": 2.11, "PBEsol": 1.66, "LDA": 1.9, "HSE06": 3.0, "G₀W₀@r²SCAN": 3.29}, {"member": "n = 4 (Ga44Sc4N48)", "r²SCAN+rVV10": 2.26, "r²SCAN": 2.26, "PBEsol": 1.81, "LDA": 2.04, "HSE06": 3.12}, {"member": "n = 8 (Ga40Sc8N48)", "r²SCAN+rVV10": 2.4, "r²SCAN": 2.41, "PBEsol": 1.96, "LDA": 2.18, "HSE06": 3.24}, {"member": "n = 12 (Ga36Sc12N48)", "r²SCAN+rVV10": 2.51, "r²SCAN": 2.52, "PBEsol": 2.08, "LDA": 2.28, "HSE06": 3.33}, {"member": "n = 16 (Ga32Sc16N48)", "r²SCAN+rVV10": 2.62, "r²SCAN": 2.64, "PBEsol": 2.19, "LDA": 2.38, "HSE06": 3.42}, {"member": "n = 20 (Ga28Sc20N48)", "r²SCAN+rVV10": 2.69, "r²SCAN": 2.72, "PBEsol": 2.26, "LDA": 2.42, "HSE06": 3.47}, {"member": "n = 24 (Ga24Sc24N48)", "r²SCAN+rVV10": 2.67, "r²SCAN": 2.74, "PBEsol": 2.23, "LDA": 2.15, "HSE06": 3.44}], "agreement": {"margin": 0.03, "all methods": {"on_each_member's_sign": {"agree": 7, "disagree": 0}, "on_each_pair's_order": {"agree": 17, "disagree": 2, "too_close_to_tell": 2}}, "r²SCAN against r²SCAN+rVV10": {"on_each_member's_sign": {"agree": 7, "disagree": 0}, "on_each_pair's_order": {"agree": 20, "disagree": 0, "too_close_to_tell": 1}, "mean_difference": 0.0186, "mean_absolute_difference_as_percent_of_the_mean_size": 0.9, "mean_absolute_difference_in_changes_between_members_as_percent_of_their_mean_size": 11.3}, "PBEsol against r²SCAN+rVV10": {"on_each_member's_sign": {"agree": 7, "disagree": 0}, "on_each_pair's_order": {"agree": 20, "disagree": 0, "too_close_to_tell": 1}, "mean_difference": -0.44, "mean_absolute_difference_as_percent_of_the_mean_size": 17.8, "mean_absolute_difference_in_changes_between_members_as_percent_of_their_mean_size": 5.1}, "LDA against r²SCAN+rVV10": {"on_each_member's_sign": {"agree": 7, "disagree": 0}, "on_each_pair's_order": {"agree": 17, "disagree": 2, "too_close_to_tell": 2}, "mean_difference": -0.274, "mean_absolute_difference_as_percent_of_the_mean_size": 11.1, "mean_absolute_difference_in_changes_between_members_as_percent_of_their_mean_size": 37.1}, "HSE06 against r²SCAN+rVV10": {"on_each_member's_sign": {"agree": 7, "disagree": 0}, "on_each_pair's_order": {"agree": 19, "disagree": 0, "too_close_to_tell": 2}, "mean_difference": 0.821, "mean_absolute_difference_as_percent_of_the_mean_size": 33.3, "mean_absolute_difference_in_changes_between_members_as_percent_of_their_mean_size": 19.3}}}, {"quantity": "the barrier to uniform reversal by the layered hexagonal structure, in meV per formula unit", "methods_and_checks": ["DFT, from structures that the learned potential PET-MAD proposed. Each semilocal functional has its own relaxations, and any other method is a single point on those of r²SCAN+rVV10. A film is a bulk cell, strained from its own composition's stress-free wurtzite phase. A barrier is its top over the starting state, so it leaves out the larger climb from any lower structure on the way. Barriers have no measured values. The nearest checks against measurements follow, for r²SCAN+rVV10. The steepest slope of a uniform reversal's energy against its polarisation, in stress-free cells, against alloy films' coercive fields: 4.0 times as large on 9 values (mark 50%). This missed our marks. In clamped AlScN it's 6 times. Films switch by nuclei and moving walls. That slope's relative changes, against those of coercive fields: the changes are 39% off; 12 of 14 go the right way. This met our marks."], "members": [{"member": "n = 0 (Ga48N48)", "r²SCAN+rVV10": 486.6, "r²SCAN": 486.4, "PBEsol": 464.2, "LDA": 485.2, "HSE06": 491.6, "RPA@r²SCAN": 494.3}, {"member": "n = 4 (Ga44Sc4N48)", "r²SCAN+rVV10": 414.0, "r²SCAN": 415.7, "PBEsol": 392.5, "LDA": 408.8, "HSE06": 421.5}, {"member": "n = 8 (Ga40Sc8N48)", "r²SCAN+rVV10": 346.0, "r²SCAN": 350.0, "PBEsol": 325.6, "LDA": 337.2, "HSE06": 355.8}, {"member": "n = 12 (Ga36Sc12N48)", "r²SCAN+rVV10": 282.1, "r²SCAN": 288.3, "PBEsol": 262.9, "LDA": 270.0, "HSE06": 293.0}, {"member": "n = 16 (Ga32Sc16N48)", "r²SCAN+rVV10": 217.4, "r²SCAN": 226.0, "PBEsol": 200.3, "LDA": 203.0, "HSE06": 228.8}, {"member": "n = 20 (Ga28Sc20N48)", "r²SCAN+rVV10": 157.0, "r²SCAN": 167.7, "PBEsol": 142.0, "LDA": 139.8, "HSE06": 168.1}, {"member": "n = 24 (Ga24Sc24N48)", "r²SCAN+rVV10": 90.0, "r²SCAN": 103.4, "PBEsol": 77.1, "LDA": 68.1, "HSE06": 98.0}], "agreement": {"margin": 2.0, "all methods": {"on_each_member's_sign": {"agree": 7, "disagree": 0}, "on_each_pair's_order": {"agree": 21, "disagree": 0}}, "r²SCAN against r²SCAN+rVV10": {"on_each_member's_sign": {"agree": 7, "disagree": 0}, "on_each_pair's_order": {"agree": 21, "disagree": 0}, "mean_difference": 6.34, "mean_absolute_difference_as_percent_of_the_mean_size": 2.2, "mean_absolute_difference_in_changes_between_members_as_percent_of_their_mean_size": 3.5}, "PBEsol against r²SCAN+rVV10": {"on_each_member's_sign": {"agree": 7, "disagree": 0}, "on_each_pair's_order": {"agree": 21, "disagree": 0}, "mean_difference": -18.4, "mean_absolute_difference_as_percent_of_the_mean_size": 6.4, "mean_absolute_difference_in_changes_between_members_as_percent_of_their_mean_size": 2.4}, "LDA against r²SCAN+rVV10": {"on_each_member's_sign": {"agree": 7, "disagree": 0}, "on_each_pair's_order": {"agree": 21, "disagree": 0}, "mean_difference": -11.6, "mean_absolute_difference_as_percent_of_the_mean_size": 4.1, "mean_absolute_difference_in_changes_between_members_as_percent_of_their_mean_size": 5.0}, "HSE06 against r²SCAN+rVV10": {"on_each_member's_sign": {"agree": 7, "disagree": 0}, "on_each_pair's_order": {"agree": 21, "disagree": 0}, "mean_difference": 9.1, "mean_absolute_difference_as_percent_of_the_mean_size": 3.2, "mean_absolute_difference_in_changes_between_members_as_percent_of_their_mean_size": 1.6}}}, {"quantity": "the barrier on the lowest free path found, in meV per formula unit", "methods_and_checks": ["DFT, from structures that the learned potential PET-MAD proposed. Each semilocal functional has its own relaxations, and any other method is a single point on those of r²SCAN+rVV10. A film is a bulk cell, strained from its own composition's stress-free wurtzite phase. A barrier is its top over the starting state, so it leaves out the larger climb from any lower structure on the way. On a free path the rows of atoms needn't reverse in step, so its barrier depends on the cell's size. The main method is r²SCAN+rVV10. The other methods have only the saddle that is highest in the main one. Barriers have no measured values. The nearest checks against measurements follow, for r²SCAN+rVV10. The steepest slope of a uniform reversal's energy against its polarisation, in stress-free cells, against alloy films' coercive fields: 4.0 times as large on 9 values (mark 50%). This missed our marks. In clamped AlScN it's 6 times. Films switch by nuclei and moving walls. That slope's relative changes, against those of coercive fields: the changes are 39% off; 12 of 14 go the right way. This met our marks."], "members": [{"member": "n = 0 (Ga48N48)", "r²SCAN+rVV10": 114.9, "r²SCAN": 109.5, "PBEsol": 107.8, "LDA": 115.0, "HSE06": 108.0}, {"member": "n = 4 (Ga44Sc4N48)", "r²SCAN+rVV10": 101.1, "r²SCAN": 96.4, "PBEsol": 94.8, "LDA": 100.8, "HSE06": 95.1}, {"member": "n = 8 (Ga40Sc8N48)", "r²SCAN+rVV10": 91.8, "r²SCAN": 87.8, "PBEsol": 85.8, "LDA": 90.8, "HSE06": 87.0}, {"member": "n = 12 (Ga36Sc12N48)", "r²SCAN+rVV10": 83.7, "r²SCAN": 80.3, "PBEsol": 78.5, "LDA": 82.9, "HSE06": 79.6}, {"member": "n = 16 (Ga32Sc16N48)", "r²SCAN+rVV10": 75.8, "r²SCAN": 73.3, "PBEsol": 71.2, "LDA": 74.4, "HSE06": 72.5}, {"member": "n = 20 (Ga28Sc20N48)", "r²SCAN+rVV10": 59.9, "r²SCAN": 58.9, "PBEsol": 56.0, "LDA": 56.7, "HSE06": 58.1}, {"member": "n = 24 (Ga24Sc24N48)", "r²SCAN+rVV10": 43.5, "r²SCAN": 46.0, "PBEsol": 38.9, "LDA": 35.7, "HSE06": 44.3}], "agreement": {"margin": 2.0, "all methods": {"on_each_member's_sign": {"agree": 7, "disagree": 0}, "on_each_pair's_order": {"agree": 21, "disagree": 0}}, "r²SCAN against r²SCAN+rVV10": {"on_each_member's_sign": {"agree": 7, "disagree": 0}, "on_each_pair's_order": {"agree": 21, "disagree": 0}, "mean_difference": -2.64, "mean_absolute_difference_as_percent_of_the_mean_size": 4.1, "mean_absolute_difference_in_changes_between_members_as_percent_of_their_mean_size": 10.4}, "PBEsol against r²SCAN+rVV10": {"on_each_member's_sign": {"agree": 7, "disagree": 0}, "on_each_pair's_order": {"agree": 21, "disagree": 0}, "mean_difference": -5.39, "mean_absolute_difference_as_percent_of_the_mean_size": 6.6, "mean_absolute_difference_in_changes_between_members_as_percent_of_their_mean_size": 4.6}, "LDA against r²SCAN+rVV10": {"on_each_member's_sign": {"agree": 7, "disagree": 0}, "on_each_pair's_order": {"agree": 21, "disagree": 0}, "mean_difference": -2.06, "mean_absolute_difference_as_percent_of_the_mean_size": 2.6, "mean_absolute_difference_in_changes_between_members_as_percent_of_their_mean_size": 9.6}, "HSE06 against r²SCAN+rVV10": {"on_each_member's_sign": {"agree": 7, "disagree": 0}, "on_each_pair's_order": {"agree": 21, "disagree": 0}, "mean_difference": -3.73, "mean_absolute_difference_as_percent_of_the_mean_size": 4.9, "mean_absolute_difference_in_changes_between_members_as_percent_of_their_mean_size": 10.6}}}, {"quantity": "the polarisation that reverses by the layered hexagonal structure, in μC/cm²", "methods_and_checks": ["DFT, from structures that the learned potential PET-MAD proposed. Each semilocal functional has its own relaxations, and any other method is a single point on those of r²SCAN+rVV10. A film is a bulk cell, strained from its own composition's stress-free wurtzite phase. The nearest checks against measurements follow, for r²SCAN+rVV10. The polarisation, against the remanent one of AlScN, AlBN, AlYN, AlGdN, GaScN and ZnMgO films: 7% off on 15 values (mark 10%); the changes are 37% off; 6 of 6 go the right way. This met our marks."], "members": [{"member": "n = 0 (Ga48N48)", "r²SCAN+rVV10": 126.8, "r²SCAN": 126.2, "PBEsol": 126.3, "LDA": 128.9}, {"member": "n = 4 (Ga44Sc4N48)", "r²SCAN+rVV10": 122.4, "r²SCAN": 122.1, "PBEsol": 122.2, "LDA": 124.5}, {"member": "n = 8 (Ga40Sc8N48)", "r²SCAN+rVV10": 117.4, "r²SCAN": 117.3, "PBEsol": 117.5, "LDA": 119.5}, {"member": "n = 12 (Ga36Sc12N48)", "r²SCAN+rVV10": 111.6, "r²SCAN": 111.8, "PBEsol": 111.7, "LDA": 113.3}, {"member": "n = 16 (Ga32Sc16N48)", "r²SCAN+rVV10": 105.3, "r²SCAN": 106.1, "PBEsol": 105.6, "LDA": 106.6}, {"member": "n = 20 (Ga28Sc20N48)", "r²SCAN+rVV10": 98.0, "r²SCAN": 99.5, "PBEsol": 98.2, "LDA": 98.1}, {"member": "n = 24 (Ga24Sc24N48)", "r²SCAN+rVV10": 81.9, "r²SCAN": 85.7, "PBEsol": 81.5, "LDA": 77.7}], "agreement": {"margin": 0.3, "all methods": {"on_each_member's_sign": {"agree": 7, "disagree": 0}, "on_each_pair's_order": {"agree": 21, "disagree": 0}}, "r²SCAN against r²SCAN+rVV10": {"on_each_member's_sign": {"agree": 7, "disagree": 0}, "on_each_pair's_order": {"agree": 21, "disagree": 0}, "mean_difference": 0.757, "mean_absolute_difference_as_percent_of_the_mean_size": 1.0, "mean_absolute_difference_in_changes_between_members_as_percent_of_their_mean_size": 9.0}, "PBEsol against r²SCAN+rVV10": {"on_each_member's_sign": {"agree": 7, "disagree": 0}, "on_each_pair's_order": {"agree": 21, "disagree": 0}, "mean_difference": -0.0571, "mean_absolute_difference_as_percent_of_the_mean_size": 0.2, "mean_absolute_difference_in_changes_between_members_as_percent_of_their_mean_size": 2.0}, "LDA against r²SCAN+rVV10": {"on_each_member's_sign": {"agree": 7, "disagree": 0}, "on_each_pair's_order": {"agree": 21, "disagree": 0}, "mean_difference": 0.743, "mean_absolute_difference_as_percent_of_the_mean_size": 1.8, "mean_absolute_difference_in_changes_between_members_as_percent_of_their_mean_size": 12.1}}}]}